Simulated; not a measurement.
{"formula": "Hf2TiRh", "space_group": "P4/mmm", "property": "optical response and colour of a metal", "method": {"name": "r²SCAN", "program": "dft", "known_error": "In our tests on 21 metals, its reflectance near 633 nm missed the measured one by 4 percentage points in the median, but by 19 to 28 in copper, TiN and AuAl₂, and in an earlier test by 38 in VN."}, "notes": ["The spectrum is that of independent particles, without local fields or spin–orbit coupling. The free electrons' damping isn't calculated, but taken as 0.1 eV. The transitions between bands are smeared by 0.1 eV, and their lifetimes, which would smooth peaks and dips, are left out.", "A reflectance is a flat surface's at normal incidence, and the colour is that of its mirror reflection in daylight. They and ε are means over polarisations. The film is free-standing and has that mean ε, and the sunlight is AM1.5G. The sphere is far smaller than the wavelength, and a value for a range is a mean over photon energy. The dip is the lowest clear local minimum from 390 to 750 nm, and its place is only rough.", "These are the figures of the magnetic order that is given, and can change much with that order. The plasma energy and colour can be far off if the moments are false.", "The lowest plasmon is taken as the first energy at which ε₁ rises through zero with an ε₂ under 2, or under 5 if that zero is sharp. The strongest peak of energy loss can lie far higher. Over 8 eV ε₁ often grazes zero, so the plasmon can be many eV wide, and another zero could have counted. Its energy hasn't been tested against measurement.", "The remaining notes are on the crystal's structure and ground state.", "r²SCAN can give a metal moments that are too large, or that the real one lacks, and can choose the wrong order."], "values": {"unscreened_plasma_energy_of_free_electrons_eV": 2.91, "least_unscreened_plasma_energy_over_polarisations_eV": 2.23, "polarisation_of_plasmon_and_onset": "across c", "lowest_plasmon_eV": 13.1, "interband_onset_eV": null, "reflectance_percent": {"450 nm": 41, "550 nm": 52, "633 nm": 61, "650 nm": 62}, "permittivity_at_633_nm": {"ε1": -7.0, "ε2": 18}, "dip_in_reflectance": {"wavelength_nm": 420, "reflectance_percent": 37}, "interband_ε2": {"0.5 eV": 74, "0.75 eV": 59, "1 eV": 57, "1.25 eV": 46, "1.5 eV": 28, "2 eV": 17, "3 eV": 10, "5 eV": 10}, "plasmonic_quality_−ε1/ε2_at_633_nm": 0.39, "colour_CIELAB": {"L*": 78, "a*": 1, "b*": 12, "C*": 12}, "sunlight_absorbed_by_an_opaque_piece_percent": 40, "daylight_through_a_10_nm_film_percent": 30, "width_of_hyperbolic_range_eV": 0.0, "absorption_of_a_small_sphere_in_water_um2_per_um3": {"400 to 700 nm": 19, "700 to 1350 nm": 4.0}, "mean_interband_ε2_from_800_to_2500_nm": 52}, "structure": {"cell": {"a": 3.312, "c": 6.723}, "sites": [["Hf", "2g", 0, 0, 0.262], ["Ti", "1c", 0.5, 0.5, 0], ["Rh", "1d", 0.5, 0.5, 0.5]], "relaxed_in": "r²SCAN", "starting_structure": "a calculated one from the Alexandria database"}, "ground_state": {"method": "r²SCAN", "program": "dft", "energy_above_hull_meV_per_atom": 17, "magnetic_order": "antiferromagnetic"}, "notes_on_the_results": {"notes": ["The free electrons' plasma energy is 2.91 eV (3.2 across c and 2.2 along c). The plasmon is given for light polarised across c, where the crystal conducts best. That polarisation's ε₁ first rises through zero at 0.43 eV, but with an ε₂ of 88 that is too damped to count as a plasmon. The lowest zero that is sharp, or has little loss, is the plasmon at 13.10 eV.", "Up to 8 eV, the mean ε₂ of the transitions between bands has a local peak of 15 at 4.0 eV. For light polarised across c, the ε₂ of the transitions between bands is already over 1 at 0.3 eV, the lowest energy that is looked at, so no onset is given. A clear window, in which it stays under 1 just above the plasmon, is looked for only where the plasmon lies under 5 eV.", "At 633 nm, depending on the polarisation, it reflects 63% across c and 57% along c, a contrast of 6 points.", "Between 0.5 and 5 eV, a small sphere of it in water absorbs with its most prominent peak at 2.72 eV, where its cross-section for each volume is 28 μm² per μm³ and ε is −0.85 + 8.5i for the polarisation that absorbs most. By 5 eV that cross-section has risen further, to 52. The sphere's plasmon needs ε₁ near −3.5 and a small ε₂.", "From 2.25 eV to 2.77 eV, ε₁ is negative for one polarisation and positive for another, and that is the widest of several such stretches. But to count as hyperbolic it has to be larger in size than ε₂ in both, and no such range is 0.05 eV wide. Within that stretch it comes nearest at 2.40 eV, where ε is −3.7 + 12i across c and 2.6 + 14i along c."]}, "run_times": {"this_property": ["r²SCAN single point with independent-particle optics (8 atoms, 1,600 k-points, 800-point k-mesh for the optics, 168 bands, k·p interpolation between the k-points, spin-polarised): 90 s on 16 vCPUs (AMD EPYC)."]}}